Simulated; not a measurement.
{"formula": "Sr2HgSbP", "space_group": "Cmc2_1", "property": "refractive index and optical absorption", "method": {"name": "r²SCAN with spin–orbit coupling, by independent particles, with the shift that would give HSE06's gap without the coupling, and without excitons, local fields or phonons", "program": "dft", "known_error": "In our tests it missed 15 measured gaps of compounds of Tl, Pb or Bi by 0.4 eV on average, mostly too low, and eight refractive indices were 4% too high."}, "notes": ["Each transition is smeared by 0.1 eV, which limits how well an onset is placed.", "The remaining notes are on the crystal's structure and ground state.", "The ground state's two gaps alone don't show whether spin–orbit coupling has inverted the bands."], "caution": "Some of these results are doubtful; see the notes after them.", "structure": {"cell": {"a": 4.528, "b": 16.586, "c": 7.892}, "sites": [["Sr", "4a", 0, 0.0339, 0], ["Sr", "4a", 0, 0.2226, 0.3896], ["Hg", "4a", 0, 0.4055, 0.1689], ["Sb", "4a", 0, 0.422, 0.7904], ["P", "4a", 0, 0.1701, 0.7558]], "relaxed_in": "r²SCAN+rVV10", "starting_structure": "a calculated one from the Open Quantum Materials Database"}, "values": {"refractive_index_at_long_wavelengths": 3.46, "electronic_permittivity": 11.9, "refractive_index_at_589_nm": 3.86, "refractive_index_at_589_nm_by_polarisation": {"along a": 4.02, "along b": 3.56, "along c": 3.99}, "birefringence_at_long_wavelengths": 0.418, "birefringence_at_589_nm": 0.463, "abbe_number": null, "onset_of_direct_absorption_at_1_per_μm_eV": 0.63, "onset_above_band_gap_eV": 0.14, "onset_of_direct_absorption_at_10_per_μm_eV": 1.85, "direct_absorption_at_589_nm_per_μm": 13, "efficiency_of_an_ideal_solar_cell_0.5_μm_thick_by_direct_absorption_percent": 13.3}, "ground_state": {"method": "r²SCAN+rVV10", "program": "dft", "energy_above_hull_meV_per_atom": 4, "magnetic_order": "none"}, "notes_on_the_results": {"notes": ["Every transition is moved up by 0.26 eV, which without the coupling would make the least direct gap 0.51 eV, as in HSE06. The coupling narrows r²SCAN's least direct gap by 0.01 eV, to 0.24 eV, which the shift makes 0.50 eV. It narrows r²SCAN's band gap by 0.01 eV, and the same change turns the 0.51 eV in HSE06 into 0.49 eV.", "Some polarisation reaches 1 per μm at 0.57 eV, and at 1.09 eV all of them do, a spread of 0.52 eV. By axis, it is first reached at 1.09 eV along a, 0.57 eV along b and 0.87 eV along c.", "Up to 7 eV, the mean ε₂, smoothed by 0.1 eV, has a peak of 16 at 3.1 eV.", "Light of 589 nm lies above the direct gap, so the index there is the real part of a complex one, which we haven't tested and which can change fast with the wavelength. The mean index rises by 0.5371 from 656 to 486 nm, for an Abbe number of 5.3, which doesn't count, since the crystal absorbs at or near those wavelengths.", "Sunlight (AM1.5G) offers 66.8 mA/cm² above the band gap of 0.49 eV, of which a film 500 nm thick on a mirror, with no reflection at its front, absorbs 61.6. With only the radiative loss of a perfect absorber with that gap, a film's efficiency would be 13.3%. That is as uncertain as the absorption near the edge.", "Without the coupling, by the same functional and shift, absorption would reach 1 per μm at 0.67 eV, which is 0.16 eV above its band gap of 0.51 eV; the spread between polarisations would be 0.62 eV; at 589 nm the absorption would be 12 per μm and the index 3.86; a film's efficiency would be 13.8%.", "The shift exceeds the unshifted direct gap with the coupling, so the strength of the absorption near the edge is uncertain. The coupling could be strong enough here to have inverted the bands, which this crystal's symmetry wouldn't show. If it has, this isn't an ordinary insulator's spectrum.", "The onsets share the error of HSE06's gap. In our tests on 27 semiconductors to which it gave under 1 eV, HSE06 missed the measured gap by 0.2 eV on average.", "The remaining notes are on the crystal's structure and ground state.", "In r²SCAN+rVV10, a gap as narrow as this crystal's is often half the real one, or less."]}, "run_times": {"this_property": ["r²SCAN single point, 2 runs (10 atoms): 19 s (45 k-points) and 41 s (144 k-points) on 4 vCPUs (Intel Xeon).", "r²SCAN single point with band energies (10 atoms, 80 k-points, bands at 83 k-points): 18 s on 16 vCPUs (Intel Xeon).", "r²SCAN single point with band energies, 2 runs (10 atoms, 80 k-points): 31 s (bands at 9 k-points) and 35 s (bands at 7 k-points) on 4 vCPUs (Intel Xeon).", "HSE06 single point (10 atoms, 48 k-points): 36 s on 16 vCPUs (Intel Xeon).", "HSE06 single point with band energies (10 atoms, 48 k-points, bands at 4 k-points): 32 s on 16 vCPUs (AMD EPYC).", "r²SCAN+SOC single point with band energies (10 atoms, 48 k-points, with a search for the band edges over many further k-points): 36 s on 16 vCPUs (Intel Xeon).", "r²SCAN+SOC ground state and band symmetries (10 atoms, 144 k-points): 81 s on 16 vCPUs (AMD EPYC).", "r²SCAN+SOC single point with independent-particle optics (10 atoms, 80 k-points, 2,160-point k-mesh for the optics, 266 bands): 18 min on 16 vCPUs (Intel Xeon).", "r²SCAN single point with independent-particle optics (10 atoms, 80 k-points, 2,160-point k-mesh for the optics, 133 bands): 67 s on 16 vCPUs (AMD EPYC).", "r²SCAN single point with independent-particle optics (10 atoms, 144 k-points, 133 bands, k·p interpolation between the k-points): 2.4 min on 4 vCPUs (Intel Xeon).", "Together these used 6.3 vCPU-hours."]}}